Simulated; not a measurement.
{"formula": "SrGaNbO5", "space_group": "C2/c", "property": "elastic stiffness", "method": {"name": "r²SCAN, from the stresses under strains of about 1% with the atoms relaxed, at 0 K", "program": "dft", "known_error": "In our tests of r²SCAN on semiconductors and insulators without moments, the bulk modulus was typically 6% from the measured one (167 crystals), and the shear modulus 4%, mostly too high (57)."}, "notes": ["The constants are the independent ones, in Voigt's notation, with x along a and y in the plane of a and b.", "The first three moduli are a polycrystal's, as Hill's means of Reuss's and Voigt's bounds, and they give the sound speeds and the Debye temperature. The hydrostatic bulk modulus is a single crystal's, in the limit of zero pressure. The minimum conductivity is Cahill's estimate of what vibrations alone would carry in the same solid fully disordered, at high temperature, and isn't the crystal's.", "An elastically stable crystal can still have unstable vibrations.", "The remaining notes are on the crystal's structure and ground state.", "In a wide-gap oxide of Ti, V, Nb, Ta, Mo or W, the gap in r²SCAN is typically 0 to 15% below the measured edge of absorption, by our tests."], "caution": "Some of these results are doubtful; see the notes after them.", "values": {"bulk_modulus_GPa": 115, "shear_modulus_GPa": 49.1, "young_modulus_GPa": 129, "poisson_ratio": 0.31, "elastically_stable": true, "elastic_constants_GPa": {"C11": 165, "C12": 73.2, "C13": 71.2, "C22": 251, "C23": 86.8, "C33": 231, "C44": 34.4, "C55": 90.2, "C66": 48.7, "C15": 57.4, "C25": 11.5, "C35": -16.9, "C46": 26.7}, "density_g_per_cm3": 5.02, "hydrostatic_bulk_modulus_GPa": 108, "bulk_modulus_bounds_GPa": [108, 123], "shear_modulus_bounds_GPa": [35.8, 62.4], "universal_anisotropy_index": 3.9, "bulk_over_shear_modulus": 2.35, "young_moduli_along_x_y_z_GPa": [93.3, 203, 166], "linear_compressibilities_along_x_y_z_per_TPa": [5.84, 1.92, 1.54], "longitudinal_sound_speed_km_per_s": 6.0, "transverse_sound_speed_km_per_s": 3.13, "mean_sound_speed_km_per_s": 3.5, "debye_temperature_K": 436, "minimum_lattice_thermal_conductivity_W_per_m_K": 1.2}, "structure": {"cell": {"a": 6.91, "b": 9.245, "c": 7.484, "beta": 113.98}, "sites": [["Sr", "4e", 0, 0.3299, 0.25], ["Ga", "4e", 0, 0.6865, 0.25], ["Nb", "4a", 0, 0, 0], ["O", "4e", 0, 0.0617, 0.25], ["O", "8f", 0.0965, 0.2013, 0.6], ["O", "8f", 0.2003, 0.4401, 0.913]], "relaxed_in": "r²SCAN", "starting_structure": "a calculated one from the Alexandria database"}, "ground_state": {"method": "r²SCAN", "program": "dft", "energy_above_hull_meV_per_atom": 9, "magnetic_order": "none"}, "notes_on_the_results": {"notes": ["The crystal is so anisotropic that its polycrystal's shear modulus, and what follows from that, is only a rough guide."]}, "run_times": {"this_property": ["r²SCAN relaxation in a fixed cell for the elastic constants, 9 runs (16 atoms, 100 k-points): from 11 s (3 steps) to 26 s (5 steps) on 16 vCPUs (AMD EPYC), summing to 2.8 min."]}}